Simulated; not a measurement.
{"formula": "K2PtF6", "space_group": "P-3m1", "property": "phonon spectrum", "method": {"name": "harmonic phonons by finite displacements in r²SCAN", "program": "The DFT code for the forces and phonopy 4.13 for the interpolation, with our own scripts for the force constants and sums", "known_error": "In our tests of r²SCAN on insulators without moments, the highest optical frequency at Γ, without any longitudinal shift, was typically 1.3% from the measured one (91 crystals) and the entropy at 298 K 1.2% (62), with nine in ten within about 6 and 4%, but one soft polar mode was 30% too low."}, "notes": ["The force constants are from frozen waves at 6 distinct wavevectors, on a superlattice that is at least 11 Å across.", "The LO–TO splitting is from Born charges and ε∞ found by perturbation theory with r²SCAN.", "The optical frequencies at Γ are without the shift of the longitudinal modes.", "The sums over the modes are given whether or not the crystal survives to each temperature, and leave out anharmonicity and thermal expansion.", "An instability between the calculated wavevectors could be missed, as could a weak one to a uniform strain.", "The Debye temperature is that of a Debye spectrum with the same mean frequency, and can lie far from the usual one, which rests on the sound waves.", "The dispersion's lines are in the reciprocal axes of the conventional cell, and run from Γ up to the wave that doubles the primitive cell. A point with * is interpolated, which is least sure for the lowest branches, and can make a real mode imaginary. At ζ = 0 the longitudinal modes have their shift for that direction.", "The values leave out spin–orbit coupling.", "The remaining notes are on the crystal's structure and ground state.", "In our tests on compounds of Rh, Ir, Pd, Pt or Au with oxygen or a halogen, the gap in r²SCAN was typically 30 to 50% narrower than HSE06's, which may itself be too wide.", "With spin–orbit coupling a gap in r²SCAN is usually too narrow, so it needn't be nearer the real one than the gap without."], "caution": "The crystal's structure or ground state is in some doubt; see the notes after the results.", "values": {"has_imaginary_modes": false, "highest_frequency_cm-1": 615, "optical_frequencies_at_gamma_cm-1": [53, 93, 93, 103, 112, 114, 114, 125, 125, 208, 208, 230, 244, 244, 250, 255, 277, 277, 565, 565, 570, 570, 571, 594], "highest_longitudinal_frequency_at_gamma_cm-1": 614, "frequencies_at_zone_boundary_cm-1": {"M": [39, 50, 72, 85, 87, 96, 103, 108, 113, 124, 135, 149, 190, 220, 226, 235, 236, 247, 264, 279, 286, 550, 567, 569, 579, 591, 614], "A": [48, 48, 79, 84, 84, 86, 108, 108, 119, 119, 119, 136, 207, 223, 223, 224, 224, 247, 276, 284, 284, 559, 559, 570, 570, 594, 607], "L": [57, 67, 79, 84, 95, 106, 109, 110, 111, 121, 136, 143, 176, 210, 214, 223, 233, 257, 266, 284, 296, 559, 566, 571, 581, 586, 590]}, "dispersion_cm-1": {"(ζ, 0, 0)": {"ζ = 0": [0, 0, 0, 53, 93, 93, 103, 112, 114, 125, 125, 163, 208, 208, 230, 244, 245, 250, 255, 277, 283, 565, 569, 569, 571, 594, 614], "ζ = 1/4*": [26, 33, 59, 66, 90, 96, 106, 108, 113, 119, 132, 157, 198, 214, 227, 240, 243, 247, 261, 278, 284, 557, 565, 571, 577, 592, 614], "ζ = 1/2": [39, 50, 72, 85, 87, 96, 103, 108, 113, 124, 135, 149, 190, 220, 226, 235, 236, 247, 264, 279, 286, 550, 567, 569, 579, 591, 614]}, "(ζ, ζ, 0)": {"ζ = 0": [0, 0, 0, 53, 93, 93, 103, 112, 114, 125, 125, 163, 208, 208, 230, 244, 245, 250, 255, 277, 283, 565, 569, 569, 571, 594, 614], "ζ = 1/3*": [39, 70, 70, 76, 92, 92, 99, 116, 116, 125, 125, 153, 203, 203, 225, 236, 240, 240, 267, 283, 283, 548, 566, 566, 590, 600, 600], "ζ = 1/2": [39, 50, 72, 85, 87, 96, 103, 108, 113, 124, 135, 149, 190, 220, 226, 235, 236, 247, 264, 279, 286, 550, 567, 569, 579, 591, 614]}, "(0, 0, ζ)": {"ζ = 0": [0, 0, 0, 53, 93, 93, 112, 114, 114, 125, 125, 146, 208, 208, 230, 244, 244, 255, 262, 277, 277, 565, 565, 569, 569, 594, 613], "ζ = 1/4": [30, 30, 53, 71, 91, 91, 111, 111, 115, 122, 122, 143, 210, 210, 216, 239, 239, 251, 271, 280, 280, 562, 562, 570, 570, 594, 610], "ζ = 1/2": [48, 48, 79, 84, 84, 86, 108, 108, 119, 119, 119, 136, 207, 223, 223, 224, 224, 247, 276, 284, 284, 559, 559, 570, 570, 594, 607]}}, "density_of_states": {"bin_width_cm-1": 40, "percent_of_modes": [2, 11, 21, 11, 3, 13, 10, 6, 0, 0, 0, 0, 0, 2, 18, 2]}, "mean_frequency_cm-1": 252, "mean_frequency_by_element_cm-1": {"K": 116, "Pt": 189, "F": 308}, "debye_temperature_of_the_mean_frequency_K": 484, "widest_gap_cm-1": 252, "branch_groups": [{"branches": 12, "range_cm-1": [0, 163], "kinetic_energy_percent": {"K": 49, "F": 34, "Pt": 17}}, {"branches": 9, "range_cm-1": [175, 296], "kinetic_energy_percent": {"F": 95}}, {"branches": 6, "range_cm-1": [548, 615], "kinetic_energy_percent": {"F": 91}}], "zero_point_energy_meV_per_atom": 46.9, "vibrational_free_energy_meV_per_atom": {"50 K": 46, "100 K": 43, "200 K": 26, "298 K": 0, "600 K": -118, "1000 K": -333}, "vibrational_entropy_J_per_K_mol_atoms": {"50 K": 3.6, "100 K": 10.2, "200 K": 21.2, "298 K": 29.2, "600 K": 45.1, "1000 K": 57.5}, "isochoric_heat_capacity_J_per_K_mol_atoms": {"50 K": 6.5, "100 K": 12.8, "200 K": 18.6, "298 K": 21.3, "600 K": 23.8, "1000 K": 24.5}, "isochoric_specific_heat_at_298_K_J_per_g_K": 0.495, "mean_on_site_force_constant_N_per_m": {"K": 33, "Pt": 867, "F": 146}, "rms_displacement_along_one_axis_at_298_K_Å": {"K": 0.138, "Pt": 0.101, "F": 0.144}, "rms_displacement_along_one_axis_at_0_K_Å": {"K": 0.063, "Pt": 0.034, "F": 0.069}, "rms_displacement_by_axis_at_298_K_Å": {"K": {"c": 0.142, "perpendicular to c": 0.135}, "Pt": {"c": 0.112, "perpendicular to c": 0.095}, "F": {"c": 0.148, "perpendicular to c": 0.142}}}, "structure": {"cell": {"a": 5.771, "c": 4.57}, "sites": [["K", "2d", "1/3", "2/3", 0.284], ["Pt", "1a", 0, 0, 0], ["F", "6i", 0.1646, 0.8354, 0.7724]], "relaxed_in": "r²SCAN", "starting_structure": "a measured one from the Crystallography Open Database"}, "ground_state": {"method": "r²SCAN", "program": "dft", "energy_above_hull_meV_per_atom": 0, "magnetic_order": "none"}, "notes_on_the_results": {"notes": ["The zone's boundary is listed only where a wave doubles the cell. The softest mode there has 63% of its kinetic energy on Pt and 35% on F, and moves the atoms mostly along c.", "The remaining notes are on the crystal's structure and ground state.", "Only estimates put some other structures of this formula higher, so one may still be lower. They rest partly on a stored DFT result in the DFT code's r²SCAN+rVV10, shifted by a fit to the scale of the DFT code's r²SCAN, and partly on a structure that a learned potential relaxed, and DFT didn't."]}, "run_times": {"this_property": ["r²SCAN single point, 9 runs (9 atoms, 144 k-points): 9 to 21 s each on 4 vCPUs (AMD EPYC), summing to 2.6 min.", "r²SCAN single point, 34 runs: from 8 s (18 atoms, 72 k-points) to 27 s (36 atoms, 36 k-points) on 16 vCPUs, summing to 8.8 min.", "r²SCAN DFPT permittivity and Born charges with their ground state (9 atoms, 80 k-points, further k-points of its own for the field's response): 18 s on 4 vCPUs (AMD EPYC).", "phonopy, phonon spectrum and thermal properties from given force constants (9 atoms): 3 s on 4 vCPUs (AMD EPYC).", "phonopy, phonon density of states from given force constants (9 atoms): 3 s on 4 vCPUs (AMD EPYC).", "phonopy, phonon dispersion from given force constants (9 atoms): 2 s on 4 vCPUs (AMD EPYC).", "Together these used 2.6 vCPU-hours."]}}